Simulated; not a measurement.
{"formula": "Pd4S", "space_group": "P-42_1c", "property": "surface energy and work function", "of": {"face": "(1 0 0)", "termination": "half a plane of S, with Pd at 0.76 Å beneath it as cut"}, "method": {"name": "r²SCAN on a slab", "program": "dft", "known_error": "In our r²SCAN tests, work functions were 0.2 eV too low on average and up to 0.7 (37 faces of 16 crystals), and five elements' mean surface energies within 21% of measurement; compounds' are untested."}, "notes": ["The surface stress is rough: in our test on one face of a metal, it went from 0.8 to 1.9 N/m with the mesh and the thickness.", "The cut leaves half of one plane on each side, and a face that ends in a whole plane can have very different values.", "The cut breaks 27.7 Pd–Pd (2.78 to 2.97 Å) and 13.8 Pd–S (2.34 to 2.49 Å) bonds per nm², for the two new faces together.", "The slab is bare and stoichiometric. A learned potential (PET-OMat) chose its cut and starting positions, from which r²SCAN relaxed it, with its middle held. A reconstruction may have been missed, and no other thickness was tried."], "caution": "Some of these results are doubtful; see the notes after them.", "values": {"surface_energy_J_per_m2": 1.24, "work_function_eV": 5.11, "tensile_surface_stress_averaged_over_directions_N_per_m": 1.1, "outer_atoms_move_out_from_slab_middle_A": {"S": -0.14}}, "structure": {"cell": {"a": 5.151, "c": 5.616}, "sites": [["Pd", "8e", 0.1485, 0.2678, 0.3422], ["S", "2a", 0, 0, 0]], "relaxed_in": "r²SCAN", "starting_structure": "a calculated one from the Materials Project", "slab": {"atoms": 60, "thickness_A": 15.5, "surface_cell": {"a": 7.62, "b": 7.62, "gamma": 85.1}}}, "ground_state": {"method": "r²SCAN", "program": "dft", "energy_above_hull_meV_per_atom": 0, "magnetic_order": "none"}, "notes_on_the_results": {"notes": ["Another cut of this face, which the learned potential puts about as low or lower, wasn't calculated to the end or failed a check."]}, "run_times": {"this_property": ["The learned potential PET-OMat, first guess at the structure, which DFT may not use (10 atoms): 9 s on 4 vCPUs (AMD EPYC).", "The learned potential PET-OMat, screening and relaxations of candidate slabs, 3 runs (at most 112 atoms): from 45 s (1 face) to 5.8 min (12 faces) on 16 vCPUs (Intel Xeon), summing to 7.9 min.", "r²SCAN relaxation in a fixed cell, 7 runs (cell with vacuum): from 7.1 min (30 atoms, 35 k-points, 6 steps) to 36 min (60 atoms, 21 k-points, 17 steps) on 16 vCPUs, summing to 2.1 h.", "r²SCAN single point, 14 runs: from 14 s (10 atoms, 1,452 k-points) to 21 min (60 atoms, 48 k-points, cell with vacuum) on 16 vCPUs, summing to 58 min.", "Together these used 52 vCPU-hours.", "These runs were for 7 cuts of its faces together."]}}